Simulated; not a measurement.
{"formula": "AuAsF6", "space_group": "C2/c", "property": "Bader charges", "method": {"name": "r²SCAN, with Bader's analysis of the density", "program": "our DFT code", "known_error": "In our tests on over 100 crystals, our DFT code's and VASP's mean charges of an element differed by 0.01 e in the median, and by about 0.3 e at most, in perchlorates, where our DFT code's match a calculation with all the electrons."}, "notes": ["A Bader charge is not an oxidation state: in a salt it's usually smaller, and in an alloy it also counts how the atoms share the space.", "Our own script averages the atoms' charges, and gives any maximum of the density on a bond between two like atoms of a non-metal or metalloid to those atoms.", "The values leave out spin–orbit coupling.", "The remaining notes are on the crystal's structure and ground state.", "In our tests on compounds of Rh, Ir, Pd, Pt or Au with oxygen or a halogen, the gap in r²SCAN was typically 30 to 50% narrower than HSE06's, which may itself be too wide.", "With spin–orbit coupling a gap in r²SCAN is usually too narrow, so it needn't be nearer the real one than the gap without."], "caution": "The crystal's structure or ground state is in some doubt; see the notes after the results.", "values": {"mean_charges_e": {"Au": 0.75, "As": 3.24, "F": -0.67}, "mean_basin_volumes_Å3": {"Au": 27.5, "As": 5.1, "F": 14.1}}, "structure": {"cell": {"a": 9.859, "b": 4.762, "c": 10.036, "beta": 84.1}, "sites": [["Au", "4e", 0, 0.0142, 0.25], ["As", "4c", 0.25, 0.25, 0], ["F", "8f", 0.1285, 0.4277, 0.9226], ["F", "8f", 0.2149, 0.4535, 0.141], ["F", "8f", 0.1227, 0.0015, 0.564]], "relaxed_in": "r²SCAN", "starting_structure": "a calculated one from the Alexandria database"}, "ground_state": {"method": "r²SCAN", "program": "our DFT code", "energy_above_hull_meV_per_atom": 52, "magnetic_order": "none"}, "notes_on_the_results": {"notes": ["The remaining notes are on the crystal's structure and ground state.", "The crystal's relaxation moved far from the starting structure."]}, "run_times": {"this_property": ["Our DFT code, r²SCAN single point with Bader charges (16 atoms, 180 k-points): 9 s on 16 vCPUs (AMD EPYC)."]}}